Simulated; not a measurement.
{"formula": "P2N6H10S", "space_group": "P2_1/c", "property": "point defect", "of": {"defect": "C on N's site", "site": ["N", "4e", 0.2995, 0.5895, 0.1267]}, "method": {"name": "r²SCAN+rVV10 supercell at one k-point, searched from several starting structures in PBEsol, corrected for its size, and set against HSE06's band edges", "program": "VASP 6.6.1, with our DFT code for the band edges and the permittivity, and pydefect 0.10.1 for the correction", "known_error": "Twenty-four acceptors' levels were 0.26 eV from measured ones on average, and mostly too deep; formation energies were 0.5 eV off for Schottky and Frenkel pairs, nearly all in halides, and a like calculation of neutral oxygen vacancies was 0.8 eV off."}, "notes": ["Only the nearest neighbours are listed, so longer bonds may be left out.", "The remaining notes are on the crystal's structure and ground state.", "In a crystal of molecules, the gap in r²SCAN+rVV10 was typically 35 to 45% narrower than by G₀W₀ in our tests."], "caution": "Some of these results are doubtful; see the notes after them.", "values": {"stable_charges": null, "transition_levels": null, "formation_energy_with_fermi_level_at_valence_band_top_eV": null, "formation_energy_with_fermi_level_in_mid_gap_eV": null}, "structure": {"cell": {"a": 9.954, "b": 7.555, "c": 9.862, "beta": 107.38}, "sites": [["P", "4e", 0.1345, 0.0851, 0.2152], ["P", "4e", 0.3074, 0.6985, 0.6583], ["N", "4e", 0.0125, 0.5631, 0.2424], ["N", "4e", 0.0803, 0.2203, 0.0761], ["N", "4e", 0.1689, 0.6159, 0.6813], ["N", "4e", 0.2995, 0.5895, 0.1267], ["N", "4e", 0.339, 0.6026, 0.523], ["N", "4e", 0.4389, 0.6881, 0.8076], ["H", "4e", -0.0053, 0.1758, -0.0031], ["H", "4e", 0.0186, 0.0389, 0.6769], ["H", "4e", 0.0581, 0.6766, 0.2208], ["H", "4e", 0.1569, 0.242, 0.5329], ["H", "4e", 0.2691, 0.542, 0.0261], ["H", "4e", 0.263, 0.5242, 0.4601], ["H", "4e", 0.2971, 0.4998, 0.2027], ["H", "4e", 0.3993, 0.6631, 0.4693], ["H", "4e", 0.4516, 0.5649, 0.8517], ["H", "4e", 0.4687, 0.2347, 0.7032], ["S", "4e", 0.2975, 0.2078, 0.3538]], "relaxed_in": "r²SCAN+rVV10", "starting_structure": "a calculated one from the Materials Project"}, "ground_state": {"method": "r²SCAN+rVV10", "program": "our DFT code", "energy_above_hull_meV_per_atom": 0, "magnetic_order": "none"}, "notes_on_the_results": {"notes": ["Charges from +1 to −1 were calculated, in a supercell of 152 atoms whose images lie 11.7 Å apart. There, at one mean-value k-point, away from Γ, VASP relaxed twelve defect structures with PBEsol, and then, with r²SCAN+rVV10, the best at each charge that the defect held. A relaxation stops, often at its first step in the second functional, once it is predicted to gain under 4 meV more in the first or 8 meV in the second, and that gain is counted. One that runs out of steps may have up to 50 meV left. The size correction (after Kumagai and Oba) uses a static permittivity of 4.4 to 6.3 by axis. Of two sites it is on the one that is lowest at a charge of −1, by 0.12 eV in PBEsol. Its other charges were started only there, and on another site its levels may differ. Of the six sites that N has, only three were calculated.", "The band edges are HSE06's, by our DFT code, 5.7 eV apart. Aligned by the mean electrostatic potential, HSE06's valence-band top lies 0.50 eV below r²SCAN+rVV10's, and its conduction-band bottom 0.39 eV above r²SCAN+rVV10's, whose gap is 4.76 eV with the supercell's settings. Unless it is said below, a deep level stays put while those edges move, so its depth changes by that edge's shift.", "The defect's levels aren't settled, since at a charge of +1 a run didn't finish or didn't settle.", "The study goes on without counting those runs of the defect, so none of the numbers below is settled. As the Fermi level rises through the gap, the defect's charge goes from +1 to 0, then −1. (+1/0) lies 1.83 eV above the valence-band top and 3.82 eV below the conduction-band bottom. (0/−1) lies 2.35 eV above the valence-band top and 3.30 eV below the conduction-band bottom. A missing state could only deepen the acceptor level.", "At a charge of −1, it has 2 H at 1.09 Å and 1 P at 1.67 Å, where N had 2 H at 1.01 Å and 1 P at 1.63 Å. At a charge of 0, with one unpaired electron and 81% of the atoms' spin on one C, it has 2 H at 1.09 Å and 1 P at 1.75 Å, where N had 2 H at 1.01 Å and 1 P at 1.63 Å. At a charge of +1, it has 2 H at 1.10 Å and 1 P at 1.83 Å, where N had 2 H at 1.01 Å and 1 P at 1.63 Å, and lies 0.6 Å off the site, and one S atom has moved 1.4 Å towards the defect's site.", "Formation energy, not settled: 1.92 eV with the Fermi level in mid-gap (0.56 eV at the valence-band top and −0.91 eV at the conduction-band bottom), with chemical potentials, counted from the elements at 0 K, of −0.67 eV for C and −1.01 eV for N, in equilibrium with elemental P, solid P₃N₉H₁₂ from the Materials Project, solid PN₃H₆S from the Materials Project, solid CH₄ from the Materials Project and solid (NH₄)₂S from OQMD. By these energies the crystal can't form from H₂ and N₂ at 1000 K and 1 bar (−0.71 eV for H and −1.03 eV for N), so the growth that needs the least of those gases is taken, whether or not it is the best. Where the energy is below zero, the defect would form until it had moved the Fermi level.", "At a charge of 0 the defect can capture an electron from the conduction-band bottom, which frees 3.30 eV. Its luminescence isn't settled, since its levels aren't, so these numbers are only for information. The atoms then move, by 2.4 amu^½ Å in mass-weighted distance, and give 1.01 eV to phonons, so the emission peaks at 2.29 eV. Of that relaxation, 0.26 eV is the correction for the cell's size, mostly for the ions' polarisation beyond it. The motion and its forces are only those within the cell. By the forces that set off that motion, the phonons' mean energy is 101 meV, and so the Huang–Rhys factor is 10. That makes the band 0.75 eV wide at half its height in the cold, and 0.77 eV at 300 K. The two states' parabolas cross 1.3 eV up, which is the classical barrier to capture without light. Any error in HSE06's gap passes into these energies.", "At a charge of +1 at least one starting structure didn't settle, or rearranged the whole cell, and is left out. It didn't settle on every site, so a lower one may have been missed."]}, "run_times": {"this_property": ["Our DFT code, r²SCAN single point, 2 runs (76 atoms): 9 s (18 k-points) and 29 s (60 k-points) on 16 vCPUs (Intel Xeon).", "Our DFT code, r²SCAN single point with band energies, 3 runs (76 atoms): from 8 s (18 k-points, bands at 5 k-points) to 42 s (18 k-points, bands at 68 k-points) on 16 vCPUs, summing to 73 s.", "Our DFT code, HSE06 single point (76 atoms, 8 k-points): 89 s on 32 vCPUs (Intel Xeon).", "Our DFT code, r²SCAN DFPT Γ-point phonons, permittivity and Born charges with their ground state (76 atoms, 18 k-points, further k-points of its own for the field's response): 4.8 min on 16 vCPUs (Intel Xeon).", "pydefect, finite-size charge corrections, 17 runs: 2 to 4 s each on 4 vCPUs, summing to 40 s.", "Its runs, timed or not, include those on the perfect crystal, and any on an element, but not those behind its hull of competing phases."]}}